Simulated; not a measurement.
{"formula": "Sc4FeAl", "space_group": "C2/c", "property": "orbital make-up of the electronic states", "method": {"name": "r²SCAN, with Löwdin's projections of the states", "program": "our DFT code", "known_error": "In our tests on 61 crystals, our DFT code and VASP agreed within 0.05 eV on a centre and 1 point on a share nine times in ten, but another choice of orbitals often changes a share by 10 to 60% of itself, and typically moves a centre by 0.1 eV, or by 0.3 for an early metal's d and 0.7 for a metal's p."}, "notes": ["Our DFT code projects the states on free atoms' orbitals, made orthogonal by Löwdin's method, and our own script averages over energy, so counts and shares are approximate.", "A shell's centre is the mean energy of the middle 80% of its filled states, over all its element's atoms, and its marks are the means around their 10% and 90% points. Its count includes its share of the bonds, so a formally empty shell has one too.", "Energies are from the Fermi level, and states are counted down to −12 eV, or −17 for Sc 3d and Al 3p. A shell may have gaps between its marks, so its centre is a mean and needn't be a level. Weight in a distant band can pull a mark far out, and the centre too.", "Densities of states are of both spins, and are converged to about 5%, except beside narrow peaks and in dips. Those at the Fermi level are averaged over about 0.1 eV, so beside a steep edge they take in its tail.", "The rest of the states lies in shells that aren't named, such as most elements' outer s, or in no orbital, as between the atoms. Most metals' empty p shells aren't projected on, so their neighbours' counts and shares take in part of that weight.", "The d shell of Sc is wide enough to take in part of the neighbours' states, so its weight in the filled states and at the Fermi level can be too high.", "The remaining notes are on the crystal's structure and ground state.", "r²SCAN puts the magnetic metals Cr, Fe and Co too low in energy beside many of their compounds, so one that has been made can seem unstable, most of all where that element is among its competing phases.", "r²SCAN can give a metal moments that are too large, or that the real one lacks, and can choose the wrong order."], "caution": "The crystal's structure or ground state is in some doubt; see the notes after the results.", "structure": {"cell": {"a": 8.145, "b": 12.372, "c": 5.379, "beta": 109.92}, "sites": [["Sc", "8f", 0.1122, 0.1729, 0.0615], ["Sc", "8f", 0.2118, 0.4256, 0.3565], ["Fe", "4e", 0, 0.0006, 0.25], ["Al", "4e", 0, 0.6272, 0.25]], "relaxed_in": "r²SCAN", "starting_structure": "a calculated one from the Alexandria database"}, "values": {"filled_shells": {"Sc 3d": {"electrons_per_atom": 1.8, "centre_eV": -1.3, "lower_mark_eV": -3.2, "upper_mark_eV": -0.2}, "Fe 3d": {"electrons_per_atom": 6.9, "centre_eV": -2.24, "lower_mark_eV": -3.2, "upper_mark_eV": -0.7}, "Al 3p": {"electrons_per_atom": 2.9, "centre_eV": -1.78, "lower_mark_eV": -3.5, "upper_mark_eV": -0.5}}, "states_at_the_fermi_level_per_eV_per_atom": 0.87, "mean_states_per_eV_per_atom_in_ranges_from_the_fermi_level": {"−1.5 to 0 eV": 0.94, "−0.3 to 0 eV": 0.82, "0 to 0.3 eV": 0.91, "0 to 1.5 eV": 1.16}, "shares_at_the_fermi_level_percent": {"Sc 3d": 66, "Fe 3d": 11, "Al 3p": 10, "the rest": 13}, "states_at_the_fermi_level_per_eV_per_atom_of_its_element": {"Sc 3d": 0.86, "Fe 3d": 0.58, "Al 3p": 0.5}}, "ground_state": {"method": "r²SCAN", "program": "our DFT code", "energy_above_hull_meV_per_atom": 112, "magnetic_order": "antiferromagnetic", "kind_of_order_is_decided_in_this_method": false}, "notes_on_the_results": {"notes": ["Within 1.5 eV of the Fermi level the density of states, per eV and atom and averaged over about 0.1 eV, is highest (1.45) at +1.20 eV. Within 1.5 eV of the Fermi level it is lowest (0.77) at −0.10 eV.", "The remaining notes are on the crystal's structure and ground state.", "The magnetic order is undecided, since the lowest states are too close to rank with confidence."]}, "run_times": {"this_property": ["Our DFT code, r²SCAN single point with density of states (24 atoms, 105 k-points, 702-point k-mesh for the density of states, spin-polarised): 4.0 min on 16 vCPUs (AMD EPYC)."]}}